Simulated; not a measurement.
{"formula": "InGa2N3", "space_group": "Cmc2_1", "property": "electronic permittivity and Born charges", "method": {"name": "HSE06 perturbation theory, with the ions held, on the structure from r²SCAN", "program": "dft", "known_error": "In our tests of HSE06 on 19 crystals without moments, the electronic permittivity was typically 2% from the measured one, and at worst 35% too low."}, "notes": ["Those differ slightly, which adds to the error of any difference between the runs, and can by itself fail a check.", "The indices and the reflectance, at normal incidence, hold well below the gap and above the vibrations, and the polarisability is by Clausius and Mossotti's relation. A single permittivity is a mean over directions, and the single index and the reflectance follow from the mean electronic permittivity. The principal indices are listed lowest first, and the birefringence is their spread.", "Tensors have x along a and y in the plane of a and b, and a Born tensor is that of the atom at its site's listed position, with a row for each direction of the field. An element's sites are numbered in the structure's order.", "The structure's stability wasn't tested in HSE06.", "The remaining notes are on the crystal's structure and ground state.", "The gap in r²SCAN is typically 20 to 30% too narrow, by our tests."], "caution": "Some of these results are doubtful; see the notes after them.", "structure": {"cell": {"a": 9.919, "b": 5.72, "c": 5.335}, "sites": [["In", "4a", 0, 0.1751, 0], ["Ga", "8b", 0.1705, 0.3366, 0.4968], ["N", "4a", 0, 0.1926, 0.5935], ["N", "8b", 0.1804, 0.3467, 0.1304]], "relaxed_in": "r²SCAN", "starting_structure": "a calculated one from the Materials Project"}, "values": {"electronic_permittivity": 5.67, "refractive_index": 2.38, "principal_refractive_indices": [2.37, 2.372, 2.399], "birefringence": 0.029, "reflectance_below_the_gap": 0.167, "electronic_polarisability_Å3_per_formula_unit": 11.0, "electronic_permittivity_tensor": [[5.62, 0, 0], [0, 5.63, 0], [0, 0, 5.75]], "born_charges_e": [{"site": "In", "mean": 2.92, "tensor": [[2.85, 0, 0], [0, 2.84, 0.07], [0, -0.1, 3.09]]}, {"site": "Ga", "mean": 2.71, "tensor": [[2.69, -0.13, 0.09], [0.14, 2.67, 0.05], [-0.11, -0.06, 2.76]]}, {"site": "N1", "mean": -2.79, "tensor": [[-2.92, 0, 0], [0, -2.65, 0.07], [0, 0.05, -2.81]]}, {"site": "N2", "mean": -2.77, "tensor": [[-2.65, 0.13, 0.08], [0.08, -2.77, 0.05], [0.06, 0.04, -2.89]]}]}, "measured": ["Measured on InGa2N3 (alloy, P63mc): electronic permittivity 5.48 (film, NIR-UV spectroscopic ellipsometry)."], "ground_state": {"method": "r²SCAN", "program": "dft", "energy_above_hull_meV_per_atom": 12, "magnetic_order": "none"}, "notes_on_the_results": {"notes": ["The field's k-mesh was a little too coarse. So HSE06's response is corrected by two thirds of the change that r²SCAN shows from that mesh to a converged one, since HSE06's electronic permittivity changed by about that share in our tests. Uncorrected, the mean electronic permittivity is 5.59.", "Where the gap without exact exchange is narrow or closed, as it is here, HSE06's electronic permittivity can be far off."]}, "run_times": {"this_property": ["HSE06 single point (12 atoms, 72 k-points): 29 s on 16 vCPUs (AMD EPYC).", "HSE06 DFPT permittivity and Born charges with their ground state (12 atoms, 72 k-points): 3.1 h on 16 vCPUs (AMD EPYC).", "r²SCAN DFPT permittivity and Born charges with their ground state (12 atoms, 72 k-points): 64 s on 16 vCPUs (AMD EPYC).", "r²SCAN DFPT permittivity and Born charges with their ground state (12 atoms, 144 k-points, 576-point k-mesh for the density and further k-points of its own for the field's response): 9.1 min on 4 vCPUs (Intel Xeon Platinum 8488C).", "Together these used 51 vCPU-hours."]}}